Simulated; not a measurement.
{"formula": "AlP2O6F", "space_group": "C2/c", "property": "electric field gradients and quadrupole couplings", "method": {"name": "r²SCAN", "program": "dft", "known_error": "In our tests on 74 crystals, 83 quadrupole couplings of various elements lay typically 10% from the measured ones, and within 25% four times in five, though small ones can be far off."}, "notes": ["The gradients are for atoms at rest. Vzz is the tensor's principal value of largest size. A coupling is the size of eQVzz/h, for the isotope's tabulated quadrupole moment Q (Stone, IAEA, INDC(NDS)-0833, 2021). A site's number counts its element's sites in the structure's order.", "The remaining notes are on the crystal's structure and ground state.", "The gap in r²SCAN is typically 20 to 30% too narrow, by our tests."], "caution": "Some of these results are doubtful; see the notes after them.", "structure": {"cell": {"a": 10.874, "b": 11.795, "c": 4.139, "beta": 111.33}, "sites": [["Al", "4e", 0, 0.231, 0.25], ["P", "8f", 0.237, 0.4183, 0.5657], ["O", "8f", 0.1257, 0.1187, 0.366], ["O", "8f", 0.1282, 0.3412, 0.3722], ["O", "8f", 0.2168, 0.4562, 0.9073], ["F", "4e", 0, 0.7678, 0.25]], "relaxed_in": "r²SCAN", "starting_structure": "a calculated one from the Alexandria database"}, "values": {"sites": {"Al": {"Vzz_1e21_V_per_m2": 3.41, "asymmetry": 0.09, "Vzz_axis": "along c", "isotope": "27Al", "quadrupole_coupling_size_MHz": 12.1, "highest_NQR_line_MHz": 3.62}, "P": {"Vzz_1e21_V_per_m2": -5.5, "asymmetry": 1.0}, "O1": {"Vzz_1e21_V_per_m2": 10.4, "asymmetry": 0.21, "isotope": "17O", "quadrupole_coupling_size_MHz": 6.45, "highest_NQR_line_MHz": 1.92}, "O2": {"Vzz_1e21_V_per_m2": 10.9, "asymmetry": 0.22, "isotope": "17O", "quadrupole_coupling_size_MHz": 6.76, "highest_NQR_line_MHz": 2.01}, "O3": {"Vzz_1e21_V_per_m2": 12.9, "asymmetry": 0.48, "isotope": "17O", "quadrupole_coupling_size_MHz": 8.01, "highest_NQR_line_MHz": 2.31}, "F": {"Vzz_1e21_V_per_m2": 13.2, "asymmetry": 0.05}}}, "ground_state": {"method": "r²SCAN", "program": "dft", "energy_above_hull_meV_per_atom": 89, "magnetic_order": "none"}, "notes_on_the_results": {"notes": ["By Löwdin's projections, Al's p orbital along the axis of Vzz holds 0.33 electrons, and the two across it 0.40 each on average. These counts move charge from anions to cations, so they compare only between sites with like neighbours, and to about 0.03 electron. In our tests an imbalance of under 0.2 electron followed the gradient poorly.", "Where the asymmetry is near 1, Vzz's sign and axis say little."]}, "run_times": {"this_property": ["r²SCAN single point with electric field gradients (20 atoms, 160 k-points): 7 s on 16 vCPUs (AMD EPYC).", "r²SCAN single point (20 atoms, 160 k-points): 9 s on 16 vCPUs (AMD EPYC).", "Together these used 4.3 vCPU-minutes."]}}